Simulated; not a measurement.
{"formula": "Pb3ZrTi2O9", "space_group": "Pmm2", "property": "piezoelectric response", "method": {"name": "r²SCAN, from the Berry phases and stresses of strained cells, the Born charges and the vibrations at Γ, at 0 K", "program": "dft", "known_error": "In our tests of r²SCAN on three crystals like wurtzite, d₃₃ was 2 to 20% from the measured one, and a soft crystal's coefficients, or those whose electrons' and atoms' parts largely cancel, can be much further off."}, "notes": ["The coefficients are the independent ones of one domain, in Voigt's notation, with x along a and y in the plane of a and b. e is for a held strain, and d for a free crystal.", "The values leave out spin–orbit coupling.", "The remaining notes are on the crystal's structure and ground state.", "The gap in r²SCAN is typically 20 to 30% too narrow, by our tests."], "structure": {"cell": {"a": 3.965, "b": 11.792, "c": 4.367}, "sites": [["Pb", "1a", 0, 0, 0], ["Pb", "2g", 0, 0.3251, 0.0011], ["Zr", "1d", 0.5, 0.5, 0.5586], ["Ti", "2h", 0.5, 0.1622, 0.5511], ["O", "1b", 0, 0.5, 0.6613], ["O", "1c", 0.5, 0, 0.6529], ["O", "1d", 0.5, 0.5, 0.1114], ["O", "2g", 0, 0.1625, 0.6438], ["O", "2h", 0.5, 0.163, 0.1517], ["O", "2h", 0.5, 0.3231, 0.6486]], "relaxed_in": "r²SCAN", "starting_structure": "a calculated one from the Materials Project"}, "values": {"largest_longitudinal_e_C_per_m2": 6.15, "largest_longitudinal_d_pC_per_N": 95.1, "largest_shear_d_pC_per_N": 207, "size_of_hydrostatic_d_pC_per_N": 46.5, "largest_longitudinal_g_mV_m_per_N": 216, "largest_thickness_coupling_k2_percent": 44.3, "largest_shear_thickness_coupling_k2_percent": 53.9, "largest_clamped_film_e31f_C_per_m2": 5.31, "largest_harvesting_figure_GPa": 38.5, "e_C_per_m2": {"e15": -6.58, "e24": -4.8, "e31": -1.03, "e32": -1.12, "e33": -3.0}, "d_pC_per_N": {"d15": -207, "d24": -109, "d31": 17.4, "d32": 14.4, "d33": -78.4}, "elastic_constants_GPa": {"C11": 220, "C12": 89.6, "C13": 78.6, "C22": 234, "C23": 77.2, "C33": 69.9, "C44": 44.0, "C55": 31.9, "C66": 90.7}}, "ground_state": {"method": "r²SCAN", "program": "dft", "energy_above_hull_meV_per_atom": 23, "magnetic_order": "none"}, "notes_on_the_results": {"notes": ["The longitudinal e is largest in size along (x, y, z) = (0.76, 0.00, 0.65), at −6.15 C/m². Of that, +0.03 comes from the electrons with the atoms held, and −6.18 from the atoms' shifts, to which the vibration at 68 cm⁻¹ (42% O, 34% Pb and 23% Zr, by kinetic energy) gives −3.64.", "A plate's most nearly longitudinal thickness vibration has a coupling k² of up to 44.3%, with the plate's normal along c. Along it, the static permittivity with the cell held is 18.3, and the stiffness against stretching is 70 GPa. A shear thickness vibration's k² is up to 53.9%, with the normal along a. Its motion is along (x, y, z) = (0.00, 0.00, 1.00), with an e of 6.58 C/m² in size and a stiffness at zero field of 31.9 GPa. The static permittivity along that normal is 131.", "In a film that its substrate holds in the plane, the transverse coefficient e₃₁,f, which is the charge on its faces for a stretch in the plane, is up to 5.31 C/m² in size, with the film's normal along (x, y, z) = (0.60, 0.00, 0.80). With that normal, e₃₁,f is +5.31 C/m² for a stretch along (x, y, z) = (0.80, 0.00, −0.60), against +3.86 for one across that. Of the +5.31, +0.32 comes from the electrons with the atoms held, and +4.99 from the atoms' shifts, to which the vibration at 68 cm⁻¹ (42% O, 34% Pb and 23% Zr, by kinetic energy) gives +4.61. The harvesting figure e₃₁,f²/ε is up to 38.5 GPa, with the normal along (x, y, z) = (0.48, 0.00, 0.88), where e₃₁,f is 4.92 C/m² in size and the film's relative permittivity is 71.1.", "In size, the largest longitudinal d is 95.1 pC/N, along (x, y, z) = (0.66, 0.00, 0.75). The largest voltage coefficient g of a plate with electrodes on its faces, which is d over the free crystal's permittivity, both along its normal, is 216 mV m/N, along c. The largest shear coefficient of any cut is 207 pC/N in size, with the field along a, and the shear in a plane that contains the field. The hydrostatic coefficient, which is the polarisation that an equal pressure on all sides gives, is 46.5 pC/N in size. For a field along the polar axis, in whichever sense gives the larger result, the least of the three principal strain coefficients is −17.4 pC/N."]}, "run_times": {"this_property": ["r²SCAN DFPT Γ-point phonons, permittivity and Born charges with their ground state (15 atoms, 72 k-points, further k-points of its own for the field's response): 53 s on 16 vCPUs (AMD EPYC).", "r²SCAN DFPT Γ-point phonons with their ground state (15 atoms, 288 k-points): 2.2 min on 16 vCPUs (AMD EPYC).", "r²SCAN single point with Berry-phase polarisation, 7 runs (15 atoms, 126 k-points): 61 to 80 s each on 4 vCPUs (AMD EPYC), summing to 8.5 min.", "Together these used 83 vCPU-minutes."]}}